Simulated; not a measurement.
{"formula": "CaC2O4", "space_group": "C2/m", "property": "Bader charges", "method": {"name": "r²SCAN, with Bader's analysis of the density", "program": "our DFT code", "known_error": "In our tests on over 100 crystals, our DFT code's and VASP's mean charges of an element differed by 0.01 e in the median, and by about 0.3 e at most, in perchlorates, where our DFT code's match a calculation with all the electrons."}, "notes": ["A Bader charge is not an oxidation state: in a salt it's usually smaller, and in an alloy it also counts how the atoms share the space.", "Our own script averages the atoms' charges, and gives any maximum of the density on a bond between two like atoms of a non-metal or metalloid to those atoms.", "The remaining notes are on the crystal's structure and ground state.", "The gap in r²SCAN is typically 20 to 30% too narrow, by our tests."], "values": {"mean_charges_e": {"Ca": 1.67, "C": 1.76, "O": -1.3}, "mean_basin_volumes_Å3": {"Ca": 12.1, "C": 5.3, "O": 16.9}}, "structure": {"cell": {"a": 9.752, "b": 7.369, "c": 6.215, "beta": 101.65}, "sites": [["Ca", "4i", 0.1789, 0, 0.9661], ["C", "4g", 0, 0.3942, 0], ["C", "4i", 0.0695, 0, 0.4559], ["O", "4i", 0.0547, 0, 0.2492], ["O", "4i", 0.182, 0, 0.5917], ["O", "8j", 0.1122, 0.3182, 0.9818]], "relaxed_in": "r²SCAN", "starting_structure": "a calculated one from the Open Quantum Materials Database"}, "ground_state": {"method": "r²SCAN", "program": "our DFT code", "energy_above_hull_meV_per_atom": 70, "magnetic_order": "none"}, "notes_on_the_results": {"notes": ["The basins leave out 18% of the cell, where the density is under 0.001 electrons per bohr³."]}, "run_times": {"this_property": ["Our DFT code, r²SCAN single point with Bader charges (14 atoms, 180 k-points): 26 s on 4 vCPUs (AMD EPYC)."]}}